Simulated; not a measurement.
{"formula": "NaBiO3", "space_group": "R-3", "property": "the gap and the moments in a hybrid functional", "method": {"name": "a hybrid functional, starting from the crystal as relaxed in r²SCAN", "program": "dft", "settings": {"hybrid": "B3LYP"}, "run_in": "B3LYP", "as_run": ["The DFT code calculated the crystal as relaxed in r²SCAN, with no atom moved, in B3LYP, which has 20% exact exchange at every range, with parameters fitted to molecules."], "in_general": "Bands and any moments are made self-consistent in the hybrid from the ground state's magnetic order, with atoms held and without spin–orbit coupling. The less a crystal screens, the more exact exchange it needs. In our tests against 125 nonmagnetic solids' measured gaps, HSE06 was mostly nearer where PBE0 gave under 5 eV, which averaged 0.5 too wide. PBE0 was nearer above. Beyond 6.5 eV both fell short. The DFT code gives the levels and the moments, and our own scripts find the band edges among them."}, "notes": ["The DFT code calculated the crystal as relaxed in r²SCAN, with no atom moved, in B3LYP, which has 20% exact exchange at every range, with parameters fitted to molecules."], "structure": {"cell": {"a": 5.586, "c": 15.893}, "sites": [["Na", "6c", 0, 0, 0.1388], ["Bi", "6c", 0, 0, 0.3433], ["O", "18f", 0.0169, 0.3869, 0.9254]], "relaxed_in": "r²SCAN", "starting_structure": "a measured one from the Crystallography Open Database"}, "values": {"band_gap_by_B3LYP_in_eV": 2.9}, "notes_on_the_results": {"notes": ["Band gap (B3LYP): 2.90 eV, indirect, from a point near k = (0.21, 0.07, 0.71) to Γ. The least direct gap is 2.99 eV, at Γ. r²SCAN's own gap is 1.72 eV, from a point near k = (0.55, −0.37, 0.37) to Γ, and its least direct gap is 1.85 eV. Here k is in the reciprocal axes of the conventional cell."]}, "run_times": {"this_calculation": ["B3LYP single point with band energies (10 atoms, 4×4×4 k-mesh, bands at 2 k-points): 10 s on 16 vCPUs (AMD EPYC)."]}}